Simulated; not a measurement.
{"formula": "Mg2CoIrAs2", "space_group": "Ibam", "property": "magnetic ground state among collinear orders", "method": {"name": "r²SCAN", "program": "dft", "known_error": "On metals of V to Ni other than oxides and halides in our tests, it told rightly whether a magnet has a net moment or is an antiferromagnet in 82 of 96, made strong magnets' net moments 14% too large on average, and gave moments to 13 of 22 that have no magnetic order. Its competing phases and elements may have used any of our builds. Put on one zero, their energies agreed within 0.13 meV per atom in nine of ten, but about one magnetic run in fifty ended in another state."}, "notes": ["The moments are spins alone, and a site's is that within a sphere whose radius is about 0.4 of its atom's shortest bond.", "The values with spin–orbit coupling rest on a further run, with no atom moved and the spins started along c. All the others leave it out.", "r²SCAN puts the magnetic metals Cr, Fe and Co too low in energy beside many of their compounds, so one that has been made can seem unstable, most of all where that element is among its competing phases.", "Plain r²SCAN's moments in the antiferromagnetic metals that we tested were about right where the measured ones are large, but 1 to 2 μB too high where those are about 2 μB or less. Plain r²SCAN also gives moments, small or large, to many metals that have no magnetic order."], "caution": "Some of these results are doubtful; see the notes after them.", "structure": {"cell": {"a": 5.77, "b": 11.93, "c": 5.694}, "sites": [["Mg", "8j", 0.2445, 0.345, 0], ["Co", "4a", 0, 0, 0.25], ["Ir", "4b", 0.5, 0, 0.25], ["As", "8j", 0.2235, 0.12, 0]], "relaxed_in": "r²SCAN", "starting_structure": "a calculated one from the Alexandria database"}, "values": {"magnetic_order": "antiferromagnetic", "kind_of_order_is_decided_in_this_method": false, "net_moment_μB_per_formula_unit": 0.0, "site_moments_μB": {"Co": [1.16, -1.16]}, "with_spin_orbit": {"sizes_of_spin_moments_μB": {"Co": 1.16}}, "without_it_on_the_same_k_points": {"sizes_of_spin_moments_μB": {"Co": 1.17}}, "list_of_orders": [{"order": "the ground state's order (spins opposed in none of the Co–Co pairs at 2.85 Å, none at 5.77 Å and all at 6.63 Å)", "energy_meV_per_magnetic_atom": -1.6}, {"order": "parallel spins", "energy_meV_per_magnetic_atom": 0}, {"order": "spins opposed in none of the Co–Co pairs at 2.85 Å, all at 5.77 Å and half at 6.63 Å", "energy_meV_per_magnetic_atom": 0.3}, {"order": "spins opposed in half of the Co–Co pairs at 2.85 Å, none at 5.77 Å and half at 6.63 Å", "energy_meV_per_magnetic_atom": 34}, {"order": "spins opposed in all of the Co–Co pairs at 2.85 Å, none at 5.77 Å and none at 6.63 Å", "energy_meV_per_magnetic_atom": 48}]}, "ground_state": {"method": "r²SCAN", "program": "dft", "energy_above_hull_meV_per_atom": 131}, "notes_on_the_results": {"notes": ["By their coarse meshes of k-points, the list's energies can be several meV off.", "The magnetic order is undecided, since the lowest states are too close to rank with confidence. One of them has a net moment of 1.2 μB per formula unit, and the values are for another. Spins are parallel out to 6.43 Å, and opposed in all of the Co–Co pairs at 6.63 Å and in all at 7.21 Å. The spins form alternating (010) layers, 6.0 Å apart.", "This is the lowest state found from ten collinear starts. The list's distances and energies, per Co, are from rougher runs with fewer k-points, on the structure relaxed from parallel spins. With the full k-points, and relaxed only where that promised a gain, this state lies 2.0 meV per Co below parallel spins. Relaxing this order promised next to no gain, so its structure is the one to which the parallel start relaxed. The list leaves out further states, from +35 up."]}}